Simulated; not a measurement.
{"formula": "ZrF4·3H2O", "space_group": "P-1", "property": "spin–orbit splittings at the band edges", "method": {"name": "r²SCAN with spin–orbit coupling", "program": "dft", "known_error": "In our tests on 11 semiconductors with no atom heavier than tellurium, r²SCAN's split-off energies were typically 5% under the measured ones (in Carrier and Wei, arXiv:cond-mat/0403409), while its gaps are usually too narrow, and its spin splittings have had only one test against measurement (Sakano et al., arXiv:1205.3005)."}, "notes": ["The bands, and so the gap, were made self-consistent with spin–orbit coupling, with no atom moved.", "The crystal has an inversion, which with time reversal keeps every level twofold, so no band's spins are split.", "Coordinates of k are in the reciprocal axes of the conventional cell.", "The remaining notes are on the crystal's structure and ground state.", "In a crystal of molecules, the gap in r²SCAN+rVV10 was typically 35 to 45% narrower than by G₀W₀ in our tests."], "structure": {"cell": {"a": 5.794, "b": 6.538, "c": 7.552, "alpha": 75.69, "beta": 75.8, "gamma": 65.88}, "sites": [["Zr", "2i", 0.1127, 0.1511, 0.2817], ["O", "2i", 0.2247, 0.7008, 0.8815], ["O", "2i", 0.316, 0.3475, 0.3372], ["O", "2i", 0.4735, 0.076, 0.7368], ["H", "2i", 0.2003, 0.7836, 0.9827], ["H", "2i", 0.2414, 0.5442, 0.9416], ["H", "2i", 0.2593, 0.4425, 0.4338], ["H", "2i", 0.3491, 0.0674, 0.6752], ["H", "2i", 0.3848, 0.1631, 0.8382], ["H", "2i", 0.4889, 0.3351, 0.2725], ["F", "2i", 0.16, 0.5863, 0.605], ["F", "2i", 0.1618, 0.8996, 0.1504], ["F", "2i", 0.1695, 1.0039, 0.5607], ["F", "2i", 0.2488, 0.2922, 0.0234]], "relaxed_in": "r²SCAN+rVV10", "starting_structure": "a measured one from the Crystallography Open Database"}, "values": {"r²SCAN_gap_without_the_coupling_eV": 6.19, "r²SCAN_gap_with_the_coupling_eV": 6.19, "valence_top_at": "zone-boundary point k = (0.5, 0.5, 0.5)", "conduction_bottom_at": "zone-boundary point k = (0, 0.5, 0)", "valence_spin_splitting_meV": 0, "valence_spin_splitting_coefficient_α_eV_Å": 0, "conduction_spin_splitting_meV": 0, "conduction_spin_splitting_coefficient_α_eV_Å": 0}, "ground_state": {"method": "r²SCAN+rVV10", "program": "dft", "energy_above_hull_meV_per_atom": 0, "magnetic_order": "none"}, "notes_on_the_results": {"notes": ["Without the coupling, neither edge is a threefold level that lies clear of the other bands, so no split-off energy is given."]}, "run_times": {"this_property": ["r²SCAN single point, 2 runs (28 atoms): 6 s (48 k-points) and 13 s (168 k-points) on 16 vCPUs (AMD EPYC).", "r²SCAN single point with band energies, 2 runs (28 atoms, 48 k-points): 9 s (bands at 44 k-points) and 12 s (bands at 156 k-points) on 16 vCPUs (AMD EPYC).", "r²SCAN+SOC single point with band energies (28 atoms, 48 k-points, with a search for the band edges over many further k-points): 15 s on 16 vCPUs (AMD EPYC).", "Together these used 15 vCPU-minutes."]}}